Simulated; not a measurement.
{"material": "Ta₂AlC on InAlAs₂(001)", "family": "metallic compounds on III–V and II–VI semiconductors", "design": {"semiconductor": "InAlAs2", "face": "(001)", "contact": "Ta2AlC"}, "name": "Ta₂AlC on InAlAs₂(001)", "semiconductor": "InAlAs2", "semiconductor_face": "(001)", "contact": "Ta2AlC", "contact_structure": "MAX phase", "contact_space_group": "P6_3/mmc", "spin": "none, so any magnetic order is left out", "terminating_element": null, "segregated_element": null, "method": "Periodic cells of alternating semiconductor and contact, each with two interfaces and its own orientation of the contact, which takes the strain. The learned potential PET-MAD chose each cell's endings and arrangement. Our DFT code then relaxed all but the semiconductor's middle in r²SCAN (PAW, 480 eV). A barrier joins r²SCAN's Fermi level to the bulk's HSE06 band edges through the electrostatic potential in that middle, with spin–orbit coupling in the valence edge. It and the interface energy are means of the cell's two interfaces. The interface energy is against the bulk semiconductor and the strained contact, whose strain energy is the learned potential's, at the chemical potentials given, which are in the middle of any range that is left free, and against the pure element for any added atoms. That with no reservoir has each cell at the potentials that favour it least, of those that the two crystals allow with the difference between the two mixed elements held as given. A relaxation has settled once its forces are under 0.12 eV/Å and the next step promises under 0.03 eV, or once they are under 0.35 eV/Å and two steps have gained under 0.03 eV.", "check_against_measurements": {"summary": "This method failed its comparison with measurements on such contacts. Against 47 published barriers of cleanly laid contacts on III–V crystals, nearly all pure metals and two on an antimony-covered face, it was 0.30 eV off (root mean square), and 0.19 eV too low on average. The difference between two contacts on one crystal was 0.22 eV off, which is worse than the 0.17 eV of predicting none, though the difference between two semiconductors under one metal did beat that. These compounds, the ordered alloys and interface energies are unchecked. So these values are this method's, and aren't known to be a real contact's.", "properties": {}}, "notes": ["with one cell, the barrier is that of the arrangement found, and another search could give a different one", "arsenic's chemical potential is against its layers as r²SCAN relaxed them, which lie much further apart than in grey arsenic", "every interface is clean and at 0 K; the search lets the outer 3 to 4 Å of each crystal mix, which for a reactive metal can take up most or all of the contact, as that may be only 11 Å thick", "the search is short and can miss the lowest arrangement, and the barriers have no image lowering or band bending", "the k-mesh is shifted to leave out the zone's centre, so states at a band's very edge aren't sampled; a negative barrier means that the Fermi level lies in the band, and its size is rough", "VASP supplied the band edges' small steps from the k-mesh to the true extrema, and the spin–orbit shift", "the two mixed elements' chemical potentials differ as the energies of formation of InAs and AlAs do, or as nearly as the contact allows", "InAlAs₂ is an ordered crystal, which stands for the alloy with equal parts"], "caution": "Some of these results are doubtful; see the notes after them.", "electron_barrier_eV": 0.62, "hole_barrier_eV": 0.74, "hse06_band_gap_eV": 1.36, "interface_energy_J_per_m2": 0.64, "interface_energy_with_no_reservoir_J_per_m2": 1.26, "values_are": "means over the cells", "cells_without_a_result": 0, "barrier_standard_error_eV": 0.14, "barrier_standard_error_is": "from the 0.14 eV by which such a contact's cells usually scatter", "chemical_potentials_against_the_elements_eV": {"In": -0.37, "Al": -0.85, "As": -0.37, "Ta": -0.41, "C": -0.82}, "cells": [{"contact_face": "(0001)", "contact_strains_percent": [6.2, -0.8], "area_angstrom2": 103.6, "formula": "C48Al60As56In24Ta97", "electron_barrier_eV": 0.62, "hole_barrier_eV": 0.74, "interface_energy_J_per_m2": 0.64, "rough_electron_barriers_at_the_semiconductors_upper_and_lower_faces_from_the_field_in_its_middle_eV": [0.75, 0.49], "k_mesh": [4, 2, 1], "largest_force_eV_per_angstrom": 0.067, "relaxation_settled": true, "thickest_mixed_layer_angstrom": 0.6, "contact_atoms": 181, "contact_atoms_over_3.6_angstrom_from_the_semiconductors": 139, "structure_from_the_learned_potential": {"lattice_angstrom": [[4.156, 8.311, 0.0], [-8.311, 8.311, 0.0], [1.689, 2.872, 50.098]], "species": ["Ta", "Ta", "Ta", "Ta", "Ta", "Ta", "Ta", "Ta", "Ta", "Ta", "Ta", "Ta", "C", "C", "C", "C", "C", "C", "C", "C", "C", "C", "C", "C", "Ta", "Ta", "Ta", "Ta", "Ta", "Ta", "Ta", "Ta", "Ta", "Ta", "Ta", "Ta", "As", "As", "As", "As", "As", "As", "In", "Ta", "In", "In", "In", "In", "In", "As", "As", "As", "As", "As", "As", "Al", "Al", "Al", "Al", "Al", "Al", "As", "As", "As", "As", "As", "As", "In", "In", "In", "In", "In", "In", "As", "As", "As", "As", "As", "As", "Al", "Al", "Al", "Al", "Al", "Al", "As", "As", "As", "As", "As", "As", "In", "In", "In", "In", "In", "In", "As", "As", "As", "As", "As", "As", "Al", "Al", "Al", "Al", "Al", "Al", "As", "As", "As", "As", "As", "As", "In", "In", "In", "In", "In", "In", "As", "As", "As", "As", "As", "As", "Al", "Al", "Al", "Al", "Al", "Al", "As", "As", "As", "As", "As", "As", "As", "As", "Ta", "Ta", "Ta", "Ta", "Ta", "Ta", "Ta", "Ta", "Ta", "Ta", "Ta", "Ta", "C", "C", "C", "C", "C", "C", "C", "C", "C", "C", "C", "C", "Ta", "Ta", "Ta", "Ta", "Ta", "Ta", "Ta", "Ta", "Ta", "Ta", "Ta", "Ta", "Al", "Al", "Al", "Al", "Al", "Al", "Al", "Al", "Al", "Al", "Al", "Al", "Ta", "Ta", "Ta", "Ta", "Ta", "Ta", "Ta", "Ta", "Ta", "Ta", "Ta", "Ta", "C", "C", "C", "C", "C", "C", "C", "C", "C", "C", "C", "C", "Ta", "Ta", "Ta", "Ta", "Ta", "Ta", "Ta", "Ta", "Ta", "Ta", "Ta", "Ta", "Al", "Al", "Al", "Al", "Al", "Al", "Al", "Al", "Al", "Al", "Al", "Al", "Ta", "Ta", "Ta", "Ta", "Ta", "Ta", "Ta", "Ta", "Ta", "Ta", "Ta", "Ta", "C", "C", "C", "C", "C", "C", "C", "C", "C", "C", "C", "C", "Ta", "Ta", "Ta", "Ta", "Ta", "Ta", "Ta", "Ta", "Ta", "Ta", "Ta", "Ta", "Al", "Al", "Al", "Al", "Al", "Al", "Al", "Al", "Al", "Al", "Al", "Al"], "cartesian_positions_angstrom": [[1.472, 5.923, -15.788], [-1.646, 5.912, -15.797], [-2.007, 11.46, -15.757], [-3.389, 8.676, -15.76], [-0.242, 8.694, -15.769], [-3.715, 14.239, -15.716], [-3.011, 3.132, -15.738], [2.869, 8.711, -15.721], [-5.127, 11.43, -15.707], [0.074, 3.132, -15.714], [-6.513, 8.682, -15.695], [-4.796, 5.932, -15.72], [-0.129, 6.863, -14.618], [-3.587, 12.402, -14.559], [-0.503, 12.407, -14.573], [2.971, 6.865, -14.55], [1.58, 4.1, -14.533], [-3.238, 6.85, -14.554], [-1.85, 9.575, -14.554], [-4.974, 9.58, -14.494], [-1.504, 4.077, -14.517], [1.259, 9.602, -14.504], [-6.364, 6.82, -14.46], [0.193, 1.33, -14.422], [-5.21, 13.345, -13.365], [-3.125, 5.01, -13.378], [-0.007, 5.062, -13.368], [-3.415, 10.539, -13.345], [1.387, 7.743, -13.335], [-0.384, 10.594, -13.374], [-1.713, 7.718, -13.348], [-6.58, 10.562, -13.275], [-3.824, 16.099, -13.292], [-4.83, 7.793, -13.286], [-2.096, 13.245, -13.193], [-1.42, 2.235, -13.215], [0.27, 3.524, -11.404], [-6.419, 8.63, -11.4], [-4.058, 12.278, -11.395], [-3.24, 8.689, -11.381], [-0.11, 12.316, -11.36], [2.893, 8.62, -11.321], [-0.047, 8.744, -11.054], [-2.098, 10.887, -10.701], [-2.088, 6.094, -10.63], [2.028, 6.045, -10.595], [-2.087, 14.433, -10.332], [-1.914, 2.576, -9.94], [-6.256, 10.572, -9.643], [-0.026, 6.184, -8.794], [-0.242, 10.295, -8.727], [-4.091, 6.289, -8.74], [-4.232, 14.542, -8.708], [-3.858, 10.465, -8.609], [-0.049, 2.068, -8.175], [-0.005, 12.548, -7.338], [-4.099, 8.326, -7.308], [-4.109, 12.533, -7.276], [-0.041, -0.145, -7.165], [0.014, 4.26, -7.144], [-0.055, 8.229, -7.32], [-2.038, 12.477, -5.929], [-6.2, 8.295, -5.932], [-6.18, 12.495, -5.894], [1.999, 8.287, -5.912], [-2.12, 4.174, -5.917], [-2.071, 8.292, -5.908], [-2.078, 10.389, -4.298], [-6.233, 6.233, -4.298], [-6.233, 10.389, -4.298], [2.078, 6.233, -4.298], [2.078, 10.389, -4.298], [-2.078, 6.233, -4.298], [0.0, 10.389, -2.695], [-4.156, 6.233, -2.695], [-4.156, 10.389, -2.695], [-4.156, 14.545, -2.695], [0.0, 2.078, -2.695], [0.0, 6.233, -2.695], [0.0, 12.467, -1.348], [-4.156, 8.311, -1.348], [-4.156, 12.467, -1.348], [0.0, 0.0, -1.348], [0.0, 4.156, -1.348], [0.0, 8.311, -1.348], [-2.078, 12.467, 0.0], [-6.233, 8.311, 0.0], [-6.233, 12.467, 0.0], [2.078, 8.311, 0.0], [-2.078, 4.156, 0.0], [-2.078, 8.311, 0.0], [-2.078, 10.389, 1.603], [-6.233, 6.233, 1.603], [-6.233, 10.389, 1.603], [2.078, 6.233, 1.603], [2.078, 10.389, 1.603], [-2.078, 6.233, 1.603], [0.0, 10.389, 3.206], [-4.156, 6.233, 3.206], [-4.156, 10.389, 3.206], [-4.156, 14.545, 3.206], [0.0, 2.078, 3.206], [0.0, 6.233, 3.206], [0.0, 12.467, 4.554], [-4.156, 8.311, 4.554], [-4.156, 12.467, 4.554], [0.0, 0.0, 4.554], [0.0, 4.156, 4.554], [0.0, 8.311, 4.554], [-2.047, 12.381, 5.946], [-6.208, 8.258, 5.916], [-6.235, 12.523, 5.825], [2.058, 8.341, 5.837], [-2.102, 4.103, 5.942], [-2.086, 8.305, 5.983], [-6.109, 10.447, 7.346], [1.84, 6.29, 7.401], [-2.122, 14.46, 7.522], [2.013, 10.3, 7.562], [-2.16, 6.178, 7.568], [-1.837, 10.347, 7.689], [-4.353, 14.651, 8.903], [0.131, 1.998, 8.893], [-4.109, 10.714, 9.036], [-0.092, 6.233, 9.161], [-4.262, 6.33, 9.284], [0.185, 10.55, 9.374], [-4.307, 8.596, 10.165], [-0.03, 4.044, 10.157], [-7.989, 8.301, 10.274], [-4.449, 12.758, 10.442], [0.243, 9.366, 11.557], [-4.241, 5.401, 11.605], [1.844, 4.007, 11.802], [-6.077, 8.924, 11.86], [0.128, 6.923, 11.873], [-1.473, 11.531, 11.918], [-1.801, 4.058, 11.911], [-3.166, 14.209, 11.947], [2.946, 9.0, 11.958], [-2.782, 8.781, 11.986], [0.25, 5.139, 13.716], [-7.693, 7.869, 13.716], [-4.504, 7.852, 13.796], [-4.894, 13.365, 13.789], [-6.271, 10.659, 13.805], [-3.091, 10.643, 13.855], [-1.372, 7.868, 13.875], [1.624, 7.92, 13.865], [-1.127, 2.398, 13.886], [-1.699, 13.387, 13.895], [-0.025, 10.699, 13.97], [-2.79, 5.136, 14.012], [3.282, 6.918, 14.96], [0.517, 1.406, 14.99], [-4.678, 9.699, 14.997], [-6.071, 6.966, 15.004], [-3.292, 12.511, 15.037], [1.883, 4.189, 15.043], [-1.536, 9.732, 15.088], [-2.925, 6.979, 15.116], [1.584, 9.732, 15.123], [0.191, 6.919, 15.136], [-1.192, 4.208, 15.167], [-0.13, 12.506, 15.19], [-6.206, 8.78, 16.221], [-4.808, 11.547, 16.224], [-3.426, 14.353, 16.233], [1.798, 6.001, 16.239], [3.201, 8.752, 16.247], [0.414, 3.24, 16.261], [-3.087, 8.81, 16.274], [0.06, 8.787, 16.323], [-1.709, 11.591, 16.319], [-4.49, 6.077, 16.313], [-1.315, 6.04, 16.352], [-2.697, 3.243, 16.384], [-4.643, 7.908, 18.484], [-2.914, 5.134, 18.497], [-1.053, 2.239, 18.481], [-7.701, 7.845, 18.474], [-1.885, 13.444, 18.488], [-0.144, 10.618, 18.497], [1.695, 7.812, 18.477], [-4.933, 13.381, 18.466], [-3.268, 10.647, 18.485], [-1.523, 7.902, 18.494], [0.324, 5.052, 18.478], [-6.307, 10.605, 18.468], [-4.469, 6.032, 20.679], [-2.718, 3.249, 20.64], [3.168, 8.783, 20.686], [-3.428, 14.336, 20.695], [-1.698, 11.569, 20.676], [0.05, 8.788, 20.663], [1.784, 6.016, 20.685], [-4.811, 11.565, 20.697], [-3.083, 8.8, 20.687], [-1.334, 6.024, 20.65], [0.4, 3.244, 20.68], [-6.196, 8.794, 20.699], [-6.065, 6.954, 21.906], [-0.165, 12.49, 21.873], [1.563, 9.724, 21.878], [3.289, 6.95, 21.91], [-3.292, 12.495, 21.904], [-1.552, 9.722, 21.882], [0.178, 6.948, 21.882], [1.904, 4.181, 21.907], [-4.679, 9.725, 21.908], [-2.937, 6.95, 21.88], [-1.208, 4.181, 21.872], [0.519, 1.411, 21.906], [-4.539, 7.88, 23.112], [-2.808, 5.109, 23.09], [-1.088, 2.347, 23.103], [-7.665, 7.884, 23.124], [-1.767, 13.421, 23.109], [-0.036, 10.655, 23.092], [1.683, 7.887, 23.108], [-4.894, 13.424, 23.126], [-3.152, 10.652, 23.112], [-1.423, 7.881, 23.096], [0.296, 5.114, 23.106], [-6.28, 10.654, 23.125], [-4.394, 6.033, 25.316], [-2.689, 3.279, 25.316], [3.191, 8.829, 25.318], [-3.356, 14.351, 25.318], [-1.62, 11.576, 25.318], [0.082, 8.826, 25.317], [1.805, 6.059, 25.317], [-4.744, 11.578, 25.319], [-3.009, 8.806, 25.317], [-1.307, 6.051, 25.315], [0.417, 3.282, 25.317], [-6.131, 8.807, 25.319], [-4.545, 7.881, 27.521], [-2.816, 5.112, 27.531], [-1.089, 2.343, 27.526], [-7.668, 7.885, 27.514], [-1.774, 13.422, 27.522], [-0.044, 10.653, 27.536], [1.682, 7.889, 27.525], [-4.896, 13.427, 27.51], [-3.158, 10.652, 27.522], [-1.429, 7.885, 27.532], [0.296, 5.116, 27.519], [-6.282, 10.653, 27.511], [-6.064, 6.951, 28.731], [-0.174, 12.49, 28.745], [1.56, 9.719, 28.749], [3.286, 6.954, 28.729], [-3.293, 12.491, 28.727], [-1.557, 9.72, 28.746], [0.174, 6.951, 28.74], [1.903, 4.18, 28.72], [-4.678, 9.721, 28.727], [-2.944, 6.951, 28.742], [-1.212, 4.179, 28.738], [0.516, 1.41, 28.73], [-4.464, 6.022, 29.956], [-2.725, 3.25, 29.964], [3.165, 8.788, 29.965], [-3.427, 14.329, 29.941], [-1.698, 11.564, 29.96], [0.045, 8.788, 29.973], [1.777, 6.015, 29.944], [-4.812, 11.562, 29.94], [-3.08, 8.795, 29.954], [-1.341, 6.02, 29.954], [0.395, 3.25, 29.946], [-6.194, 8.793, 29.946], [-4.62, 7.871, 32.161], [-2.863, 5.103, 32.154], [-1.101, 2.338, 32.152], [-7.687, 7.82, 32.16], [-1.87, 13.412, 32.156], [-0.115, 10.637, 32.152], [1.645, 7.798, 32.152], [-4.953, 13.369, 32.167], [-3.273, 10.643, 32.164], [-1.518, 7.841, 32.157], [0.259, 5.078, 32.157], [-6.319, 10.635, 32.164]]}, "structure_relaxed_in_r2scan": {"lattice_angstrom": [[4.156, 8.311, 0.0], [-8.311, 8.311, 0.0], [1.696, 2.807, 50.064]], "species": ["Ta", "Ta", "Ta", "Ta", "Ta", "Ta", "Ta", "Ta", "Ta", "Ta", "Ta", "Ta", "C", "C", "C", "C", "C", "C", "C", "C", "C", "C", "C", "C", "Ta", "Ta", "Ta", "Ta", "Ta", "Ta", "Ta", "Ta", "Ta", "Ta", "Ta", "Ta", "As", "As", "As", "As", "As", "As", "In", "Ta", "In", "In", "In", "In", "In", "As", "As", "As", "As", "As", "As", "Al", "Al", "Al", "Al", "Al", "Al", "As", "As", "As", "As", "As", "As", "In", "In", "In", "In", "In", "In", "As", "As", "As", "As", "As", "As", "Al", "Al", "Al", "Al", "Al", "Al", "As", "As", "As", "As", "As", "As", "In", "In", "In", "In", "In", "In", "As", "As", "As", "As", "As", "As", "Al", "Al", "Al", "Al", "Al", "Al", "As", "As", "As", "As", "As", "As", "In", "In", "In", "In", "In", "In", "As", "As", "As", "As", "As", "As", "Al", "Al", "Al", "Al", "Al", "Al", "As", "As", "As", "As", "As", "As", "As", "As", "Ta", "Ta", "Ta", "Ta", "Ta", "Ta", "Ta", "Ta", "Ta", "Ta", "Ta", "Ta", "C", "C", "C", "C", "C", "C", "C", "C", "C", "C", "C", "C", "Ta", "Ta", "Ta", "Ta", "Ta", "Ta", "Ta", "Ta", "Ta", "Ta", "Ta", "Ta", "Al", "Al", "Al", "Al", "Al", "Al", "Al", "Al", "Al", "Al", "Al", "Al", "Ta", "Ta", "Ta", "Ta", "Ta", "Ta", "Ta", "Ta", "Ta", "Ta", "Ta", "Ta", "C", "C", "C", "C", "C", "C", "C", "C", "C", "C", "C", "C", "Ta", "Ta", "Ta", "Ta", "Ta", "Ta", "Ta", "Ta", "Ta", "Ta", "Ta", "Ta", "Al", "Al", "Al", "Al", "Al", "Al", "Al", "Al", "Al", "Al", "Al", "Al", "Ta", "Ta", "Ta", "Ta", "Ta", "Ta", "Ta", "Ta", "Ta", "Ta", "Ta", "Ta", "C", "C", "C", "C", "C", "C", "C", "C", "C", "C", "C", "C", "Ta", "Ta", "Ta", "Ta", "Ta", "Ta", "Ta", "Ta", "Ta", "Ta", "Ta", "Ta", "Al", "Al", "Al", "Al", "Al", "Al", "Al", "Al", "Al", "Al", "Al", "Al"], "cartesian_positions_angstrom": [[1.465, 5.995, -15.77], [-1.634, 5.985, -15.787], [-2.005, 11.533, -15.736], [-3.403, 8.747, -15.73], [-0.255, 8.764, -15.753], [-3.716, 14.316, -15.726], [-3.006, 3.204, -15.727], [2.862, 8.764, -15.702], [-5.126, 11.496, -15.685], [0.092, 3.189, -15.668], [-6.521, 8.763, -15.647], [-4.782, 5.999, -15.714], [-0.136, 6.931, -14.578], [-3.574, 12.461, -14.521], [-0.513, 12.478, -14.533], [2.96, 6.954, -14.537], [1.588, 4.16, -14.492], [-3.244, 6.932, -14.557], [-1.858, 9.649, -14.542], [-4.977, 9.644, -14.441], [-1.514, 4.164, -14.512], [1.239, 9.683, -14.496], [-6.364, 6.89, -14.453], [0.198, 1.384, -14.387], [-5.182, 13.435, -13.415], [-3.13, 5.105, -13.392], [-0.007, 5.116, -13.351], [-3.408, 10.585, -13.304], [1.352, 7.84, -13.316], [-0.395, 10.669, -13.363], [-1.738, 7.786, -13.332], [-6.533, 10.652, -13.192], [-3.823, 16.135, -13.264], [-4.839, 7.826, -13.249], [-2.108, 13.34, -13.225], [-1.406, 2.317, -13.26], [0.081, 3.543, -11.389], [-6.454, 8.533, -11.322], [-4.586, 12.003, -11.382], [-3.199, 8.766, -11.334], [0.308, 12.131, -11.276], [2.796, 8.687, -11.312], [-0.226, 8.828, -11.04], [-2.112, 11.151, -10.791], [-2.106, 6.145, -10.672], [1.999, 6.053, -10.635], [-2.114, 14.178, -10.28], [-1.989, 2.502, -9.705], [-6.183, 10.554, -9.66], [-0.048, 6.164, -8.81], [-0.341, 10.28, -8.662], [-4.092, 6.278, -8.754], [-4.27, 14.53, -8.726], [-3.788, 10.456, -8.576], [0.032, 2.079, -8.146], [-0.022, 12.555, -7.33], [-4.074, 8.314, -7.31], [-4.127, 12.524, -7.276], [-0.018, -0.164, -7.174], [0.014, 4.28, -7.13], [-0.078, 8.196, -7.311], [-2.056, 12.484, -5.913], [-6.182, 8.295, -5.933], [-6.184, 12.491, -5.878], [2.005, 8.291, -5.927], [-2.127, 4.164, -5.912], [-2.073, 8.276, -5.877], [-2.078, 10.389, -4.298], [-6.233, 6.233, -4.298], [-6.233, 10.389, -4.298], [2.078, 6.233, -4.298], [2.078, 10.389, -4.298], [-2.078, 6.233, -4.298], [0.0, 10.389, -2.695], [-4.156, 6.233, -2.695], [-4.156, 10.389, -2.695], [-4.156, 14.545, -2.695], [0.0, 2.078, -2.695], [0.0, 6.233, -2.695], [0.0, 12.467, -1.348], [-4.156, 8.311, -1.348], [-4.156, 12.467, -1.348], [0.0, 0.0, -1.348], [0.0, 4.156, -1.348], [0.0, 8.311, -1.348], [-2.078, 12.467, 0.0], [-6.233, 8.311, 0.0], [-6.233, 12.467, 0.0], [2.078, 8.311, 0.0], [-2.078, 4.156, 0.0], [-2.078, 8.311, 0.0], [-2.078, 10.389, 1.603], [-6.233, 6.233, 1.603], [-6.233, 10.389, 1.603], [2.078, 6.233, 1.603], [2.078, 10.389, 1.603], [-2.078, 6.233, 1.603], [0.0, 10.389, 3.206], [-4.156, 6.233, 3.206], [-4.156, 10.389, 3.206], [-4.156, 14.545, 3.206], [0.0, 2.078, 3.206], [0.0, 6.233, 3.206], [0.0, 12.467, 4.554], [-4.156, 8.311, 4.554], [-4.156, 12.467, 4.554], [0.0, 0.0, 4.554], [0.0, 4.156, 4.554], [0.0, 8.311, 4.554], [-2.05, 12.404, 5.942], [-6.212, 8.27, 5.92], [-6.227, 12.486, 5.816], [2.066, 8.351, 5.839], [-2.102, 4.087, 5.919], [-2.089, 8.312, 5.967], [-6.139, 10.439, 7.389], [1.852, 6.262, 7.354], [-2.116, 14.481, 7.539], [2.042, 10.306, 7.579], [-2.135, 6.165, 7.528], [-1.822, 10.36, 7.661], [-4.355, 14.658, 8.916], [0.129, 2.022, 8.98], [-4.087, 10.72, 9.03], [-0.073, 6.284, 9.068], [-4.239, 6.37, 9.282], [0.179, 10.672, 9.357], [-4.293, 8.624, 10.185], [-0.015, 4.147, 10.172], [-8.001, 8.282, 10.333], [-4.467, 12.744, 10.432], [0.272, 9.408, 11.514], [-4.256, 5.385, 11.588], [1.857, 4.05, 11.815], [-6.068, 8.932, 11.892], [0.124, 7.002, 11.912], [-1.491, 11.558, 11.955], [-1.802, 4.073, 11.906], [-3.192, 14.213, 11.963], [2.898, 9.008, 11.99], [-2.771, 8.762, 12.033], [0.231, 5.166, 13.704], [-7.718, 7.876, 13.73], [-4.523, 7.883, 13.851], [-4.887, 13.351, 13.822], [-6.249, 10.674, 13.819], [-3.11, 10.659, 13.926], [-1.388, 7.866, 13.943], [1.622, 7.942, 13.949], [-1.144, 2.414, 13.941], [-1.717, 13.389, 13.924], [-0.051, 10.699, 14.018], [-2.783, 5.136, 14.041], [3.266, 6.913, 14.985], [0.522, 1.423, 14.999], [-4.684, 9.713, 15.046], [-6.078, 6.972, 15.025], [-3.296, 12.514, 15.088], [1.876, 4.196, 15.06], [-1.552, 9.737, 15.13], [-2.937, 6.968, 15.144], [1.569, 9.759, 15.162], [0.18, 6.918, 15.159], [-1.198, 4.224, 15.174], [-0.136, 12.506, 15.195], [-6.214, 8.794, 16.247], [-4.802, 11.543, 16.288], [-3.444, 14.37, 16.25], [1.791, 5.991, 16.275], [3.193, 8.764, 16.27], [0.417, 3.232, 16.288], [-3.093, 8.798, 16.313], [0.051, 8.802, 16.36], [-1.712, 11.599, 16.352], [-4.489, 6.07, 16.337], [-1.307, 6.022, 16.39], [-2.706, 3.255, 16.411], [-4.658, 7.893, 18.509], [-2.917, 5.099, 18.528], [-1.111, 2.266, 18.51], [-7.744, 7.85, 18.499], [-1.897, 13.43, 18.513], [-0.14, 10.614, 18.529], [1.627, 7.833, 18.503], [-4.963, 13.389, 18.497], [-3.27, 10.631, 18.513], [-1.525, 7.879, 18.528], [0.256, 5.041, 18.516], [-6.348, 10.606, 18.498], [-4.46, 6.032, 20.696], [-2.711, 3.249, 20.683], [3.173, 8.784, 20.704], [-3.419, 14.335, 20.707], [-1.686, 11.57, 20.692], [0.055, 8.792, 20.698], [1.79, 6.016, 20.7], [-4.8, 11.565, 20.706], [-3.075, 8.798, 20.703], [-1.325, 6.022, 20.688], [0.407, 3.245, 20.704], [-6.19, 8.795, 20.71], [-6.064, 6.966, 21.925], [-0.169, 12.506, 21.906], [1.56, 9.737, 21.915], [3.289, 6.961, 21.928], [-3.29, 12.507, 21.922], [-1.557, 9.738, 21.912], [0.175, 6.962, 21.914], [1.906, 4.193, 21.926], [-4.677, 9.735, 21.925], [-2.941, 6.964, 21.911], [-1.21, 4.193, 21.91], [0.519, 1.422, 21.928], [-4.552, 7.904, 23.14], [-2.819, 5.135, 23.129], [-1.091, 2.366, 23.136], [-7.671, 7.906, 23.146], [-1.779, 13.445, 23.136], [-0.048, 10.68, 23.131], [1.679, 7.907, 23.138], [-4.9, 13.446, 23.146], [-3.164, 10.677, 23.139], [-1.435, 7.906, 23.133], [0.294, 5.136, 23.136], [-6.285, 10.676, 23.147], [-4.371, 6.068, 25.326], [-2.642, 3.304, 25.326], [3.244, 8.847, 25.329], [-3.33, 14.383, 25.327], [-1.598, 11.61, 25.327], [0.13, 8.847, 25.328], [1.857, 6.077, 25.327], [-4.715, 11.609, 25.328], [-2.985, 8.84, 25.326], [-1.258, 6.075, 25.326], [0.471, 3.304, 25.326], [-6.103, 8.839, 25.328], [-4.55, 7.904, 27.517], [-2.822, 5.134, 27.517], [-1.091, 2.364, 27.518], [-7.669, 7.906, 27.515], [-1.781, 13.444, 27.515], [-0.049, 10.676, 27.521], [1.683, 7.907, 27.518], [-4.9, 13.446, 27.507], [-3.164, 10.673, 27.515], [-1.434, 7.906, 27.52], [0.295, 5.136, 27.511], [-6.286, 10.672, 27.508], [-6.059, 6.964, 28.737], [-0.175, 12.504, 28.741], [1.562, 9.731, 28.744], [3.29, 6.964, 28.732], [-3.29, 12.502, 28.728], [-1.555, 9.733, 28.742], [0.176, 6.964, 28.736], [1.906, 4.19, 28.722], [-4.676, 9.732, 28.732], [-2.943, 6.964, 28.74], [-1.211, 4.193, 28.735], [0.521, 1.42, 28.736], [-4.453, 6.024, 29.957], [-2.715, 3.252, 29.958], [3.175, 8.787, 29.965], [-3.419, 14.33, 29.947], [-1.689, 11.565, 29.959], [0.055, 8.79, 29.964], [1.785, 6.014, 29.947], [-4.802, 11.562, 29.944], [-3.068, 8.796, 29.961], [-1.33, 6.02, 29.953], [0.406, 3.249, 29.95], [-6.181, 8.793, 29.961], [-4.621, 7.862, 32.147], [-2.884, 5.088, 32.135], [-1.14, 2.322, 32.133], [-7.722, 7.811, 32.147], [-1.891, 13.404, 32.141], [-0.138, 10.631, 32.129], [1.622, 7.796, 32.135], [-4.976, 13.372, 32.156], [-3.293, 10.643, 32.151], [-1.528, 7.841, 32.139], [0.235, 5.083, 32.142], [-6.355, 10.637, 32.15]]}}], "notes_on_the_results": {"notes": ["the search could add or remove atoms at the chemical potentials given, as if from a reservoir, and the interface energy includes what that gained; had the two crystals been their only source, with pure elements left over or the alloy's proportions shifted, the same cells would give 1.26 J/m², or less if those elements reacted in turn", "along (001) this ordered alloy is a stack of pure planes, and the search tried only three of each face's four endings, so which parent compound's layer meets the contact, and a surplus of up to a plane, may come from that limit or from only a slight preference"]}, "run_times": ["structure search with the learned potential PET-MAD, 2 runs (248 to 285 atoms): 1,015 to 1,215 s each on 16 vCPUs (AMD EPYC).", "r²SCAN relaxation in our DFT code (285 atoms): 839 s on 60 vCPUs (Intel Xeon).", "r²SCAN single point in our DFT code (285 atoms): 597 s on 60 vCPUs (AMD EPYC)."]}